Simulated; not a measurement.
{"title": "On HfF₄(100) with one added HfF₄ unit, one Hf atom takes 2 acac in exchange for the surface's halide", "sort": "ligand exchange", "process": "A model of a step in thermal atomic layer etching. Materials and reagents are varied systematically, so this pair needn't be a known or workable etch.", "surface": "HfF₄(100) with one added HfF₄ unit. The reacting atom is the added Hf. As prepared it has 6 F as neighbours, of which 2 F are terminal. But the starting surface here is a rebuilt form that a search found, 0.09 eV below the prepared one in r²SCAN+rVV10, in which the Hf atom has 6 F as neighbours.", "notation": "Each energy is that of its equation's right side less the left, so it's negative where energy is released. What isn't in square brackets is a gas. acac is acetylacetonate.", "series": [{"series": "On fluorides and fluorinated surfaces, a metal atom takes 2 acac in exchange for the surface's halide", "what_changes": "the surface", "here": "HfF₄(100) with one added HfF₄ unit"}, {"series": "On surfaces of HfF₄, a metal atom takes 2 acac in exchange for the surface's halide", "what_changes": "the face or the site", "here": "HfF₄(100) with one added HfF₄ unit"}, {"series": "On HfF₄(100) with one added HfF₄ unit, one Hf atom takes 2 of an anionic ligand in exchange for the surface's halide", "what_changes": "the ligand", "here": "acac"}, {"series": "On HfF₄(100) with one added HfF₄ unit, one Hf atom takes one acac after another", "what_changes": "their number", "here": 2}], "method": {"slab": "The slab was cut from the crystal, at r²SCAN+rVV10's lattice, as a stoichiometric and nonpolar one whose ending the learned potential PET-MAD chose. Both its sides were relaxed in r²SCAN+rVV10 before its lowest atoms were held. One formula unit was then put on top, in the lowest place that the potential found, as a model of a rough surface. A search with that potential then led to a lower form of its top, which DFT confirmed and relaxed. For this record DFT relaxed all but the 54 held atoms of the slab's 165 (Hf₃₃F₁₃₂), in a periodic cell of 12.51 by 12.51 Å at 104° (1.52 nm²) that is 35 Å high.", "dft": "Plane-wave PAW DFT in our DFT code, with a cutoff of 570 eV (around which the plane waves fade out), the Γ point alone, Gaussian smearing of 0.02 eV and a dipole correction. Each gas is one molecule in a box, at the same cutoff. Structures were converged on r²SCAN+rVV10's own forces, to 0.03 eV/Å unless a doubt says otherwise, by our optimiser, in which a learned potential only chooses the next point. Each energy is then a single point with a search for lower electronic states, magnetic ones included. The values in HSE06-D3(BJ), rev-vdW-DF2, RPBE and ωB97M-V are such single points on r²SCAN+rVV10's structures, and not those methods' own minima or saddles. RPBE has no dispersion term, so can put a state that dispersion binds, as it does a large adsorbed molecule, far too high.", "search": "Each changed surface was searched with the potential PET-MAD-S 1.6, learned from r²SCAN without spin, with D3(BJ) added, in 144 to 480 relaxations from random starts, short hot dynamics, ligands placed anew and hops of anions. Only forms in which every ligand is whole and bonded to the reacting atom, and no other metal atom has moved by over 1.6 Å, were counted. Those counts include a deeper search, from new starts and with more moves of anions, for the surface with 2 acac on its Hf atom and 2 F fewer and the surface without its Hf atom and 4 F. The vacancy was also searched without the limit on moves, which gained 0.1 eV at most. More starts were then made from these states' forms and their relatives' (with other ligands, or more or fewer, on this slab or a like one), and most were first relaxed and ranked with a second learned potential. Such a start led DFT to the given form of [the starting surface] and [the surface with 1 acac on its Hf atom and 1 F fewer]. This record's counts and times leave out that ranking, and the starts that weren't kept. Molecules' shapes and spins were searched with the learned potential OrbMol-v2. DFT relaxed the lowest one or few of each, and its own lowest is given. A lower form may exist.", "crystal": "The bulk crystal is HfF₄ in the space group C2/c, relaxed in r²SCAN+rVV10, with a 3×3×4 mesh of k-points."}, "known_errors": ["This sort missed our check against the temperatures at which chlorosilanes and TiCl₄ begin to etch fluoride powders, which tests only an order. Over 17 cases, the energy of an atom's whole removal from one flat face in r²SCAN+rVV10 put 28 of 38 like pairs (74%) in the measured order, where the mark was 75% and chance gives 50%. Those cases rest on seven slabs, and no other ligand or sort of surface was tested.", "A search with twice the effort and another seed led DFT to a form of one of the changed surfaces over 0.1 eV lower in 11 of 46 repeated cases (by up to 1.33 eV). Those repeats were made without any deeper search. On halides, slabs with 1.5 to 2.1 times the atoms changed 12 cases' energies by 0.076 eV on average (2.1% of their mean size), and by at most 0.22. VASP, on the same structures and where it found the same total moments, changed 26 cases' energies by 0.035 eV on average (1.3% of their mean size), and by at most 0.18. A finer k-mesh changed 24 cases' energies by 0.007 eV on average (0.2% of their mean size), and by at most 0.08.", "With two or more ligands on the atom, one search alone can miss a far lower form. ", "Molecules and crystals passed our check of the changes between like cases, against measured or tabulated enthalpies, which include the vibrations that these energies lack. r²SCAN+rVV10's mean errors, with their shares of the enthalpies' mean size, were 0.17 eV (5%) for 19 sublimations of halides, 0.10 eV (9%) for 13 gaseous dimers and adducts, 0.31 eV (33%) for 9 gas reactions that each exchange two to four F for Cl (half of it from InF₃ alone) and 0.33 eV (35%) for 4 reactions that form gaseous acetylacetonates. In the first two groups its values mostly lie above the enthalpies. On r²SCAN+rVV10's structures the four shares were 4, 8, 50 and 52% in HSE06-D3(BJ); 11, 10, 39 and 46% in rev-vdW-DF2; 43, 42, 41 and 53% in RPBE; 4, 5, 35 and 24% in ωB97M-V.", "Energies are electronic ones, extrapolated to no smearing, with no zero-point, thermal or entropy terms and no spin–orbit coupling. They hold for this slab and coverage, and the slab's size wasn't varied for this case.", "These are differences between minima. No barrier was calculated, nor any decomposition of the ligands, and each gas is the one written molecule, though some would condense or form larger ones."], "values": [{"quantity": "energy to take up the last ligand from its acid", "definition": "[the surface with 1 acac on its Hf atom and 1 F fewer] + Hacac → [the surface with 2 acac on its Hf atom and 2 F fewer] + HF", "eV": {"r²SCAN+rVV10": -0.49, "HSE06-D3(BJ)": -0.42, "rev-vdW-DF2": -0.26, "RPBE": 0.68, "ωB97M-V": -0.62}, "agreement": "The 4 methods with dispersion agree on the sign, and span 0.36 eV, or 73% of r²SCAN+rVV10's value. RPBE, without dispersion, has the opposite sign to r²SCAN+rVV10."}, {"quantity": "energy for the atom to leave with its ligands", "definition": "[the surface with 2 acac on its Hf atom and 2 F fewer] → [the surface without its Hf atom and 4 F] + HfF₂(acac)₂", "eV": {"r²SCAN+rVV10": 3.13, "HSE06-D3(BJ)": 2.83, "rev-vdW-DF2": 2.38, "RPBE": 0.19, "ωB97M-V": 3.19}, "agreement": "The 4 methods with dispersion agree on the sign, and span 0.81 eV, or 26% of r²SCAN+rVV10's value. RPBE, without dispersion, has the same sign as r²SCAN+rVV10."}, {"quantity": "energy for the atom to leave as its plain halide", "definition": "[the starting surface] → [the surface without its Hf atom and 4 F] + HfF₄", "eV": {"r²SCAN+rVV10": 2.21, "HSE06-D3(BJ)": 1.61, "rev-vdW-DF2": 1.27, "RPBE": -0.78, "ωB97M-V": 2.27}, "agreement": "The 4 methods with dispersion agree on the sign, and span 1.00 eV, or 45% of r²SCAN+rVV10's value. RPBE, without dispersion, has the opposite sign to r²SCAN+rVV10."}, {"quantity": "energy of the whole removal from this site", "definition": "[the starting surface] + 2 Hacac → [the surface without its Hf atom and 4 F] + HfF₂(acac)₂ + 2 HF", "eV": {"r²SCAN+rVV10": 1.63, "HSE06-D3(BJ)": 1.05, "rev-vdW-DF2": 0.92, "RPBE": -0.6, "ωB97M-V": 1.51}, "agreement": "The 4 methods with dispersion agree on the sign, and span 0.71 eV, or 44% of r²SCAN+rVV10's value. RPBE, without dispersion, has the opposite sign to r²SCAN+rVV10."}, {"quantity": "energy of the whole removal from the bulk crystal", "definition": "[one Hf atom's share of the bulk crystal] + 2 Hacac → HfF₂(acac)₂ + 2 HF", "eV": {"r²SCAN+rVV10": 2.15, "HSE06-D3(BJ)": 1.83, "rev-vdW-DF2": 1.63, "RPBE": 0.67, "ωB97M-V": 2.01}, "agreement": "The 4 methods with dispersion agree on the sign, and span 0.52 eV, or 24% of r²SCAN+rVV10's value. RPBE, without dispersion, has the same sign as r²SCAN+rVV10."}, {"quantity": "energy to take up the last ligand from another reagent", "definition": "[the surface with 1 acac on its Hf atom and 1 F fewer] + Sn(acac)₂ → [the surface with 2 acac on its Hf atom and 2 F fewer] + SnF(acac)", "eV": {"r²SCAN+rVV10": -0.72, "HSE06-D3(BJ)": -0.65, "rev-vdW-DF2": -0.53, "RPBE": 0.11, "ωB97M-V": -0.76}, "agreement": "The 4 methods with dispersion agree on the sign, and span 0.23 eV, or 32% of r²SCAN+rVV10's value. RPBE, without dispersion, has the opposite sign to r²SCAN+rVV10."}, {"quantity": "energy of the whole removal from this site by that reagent", "definition": "[the starting surface] + 2 Sn(acac)₂ → [the surface without its Hf atom and 4 F] + HfF₂(acac)₂ + 2 SnF(acac)", "eV": {"r²SCAN+rVV10": 1.18, "HSE06-D3(BJ)": 0.6, "rev-vdW-DF2": 0.39, "RPBE": -1.74, "ωB97M-V": 1.22}, "agreement": "The 4 methods with dispersion agree on the sign, and span 0.83 eV, or 70% of r²SCAN+rVV10's value. RPBE, without dispersion, has the opposite sign to r²SCAN+rVV10."}], "notes": ["HSE06-D3(BJ), rev-vdW-DF2 and above all RPBE put the prepared surface below the rebuilt one, which shifts their values wherever only one side is rebuilt.", "With 2 acac, 1 of the surface's own F has gone to a new site, and that state's energy includes this, on which the methods can differ much."], "states": {"about": "All of these are r²SCAN+rVV10's, unless a key names another method. An atom's number is its place in the cell, and a bonded neighbour is any atom within about 1.3 times the sum of the covalent radii. A slab's gap and edges are those of the whole thin slab at its k-points, surface states and underside included, so they aren't the material's own. Where a molecule has no bound empty level, its LUMO is a state of its box. The dipole is the whole cell's, and is positive where its positive end is on top. Numbers differ from state to state. Positions are those of the reacting atom, its ligands and their bonded neighbours, or of the atoms around a vacancy, with the vacuum along +z.", "each": [{"state": "the starting surface", "formula": "Hf₃₃F₁₃₂", "other_starts_relaxed_by_dft_lie_higher_by_eV": [0.09], "bonded_neighbours_Å": {"Hf161": "F165 1.88, F150 1.98, F163 2.03, F162 2.05, F144 2.06, F164 2.07"}, "bonds_that_tie_it_to_the_surface_Å": {"Hf161": [1.98, 2.03, 2.05, 2.06, 2.07]}, "bader_charges_e": {"Hf161": 2.91}, "gap_eV": {"r²SCAN+rVV10": 5.83, "HSE06-D3(BJ)": 7.43}, "band_edges_from_the_vacuum_eV": {"r²SCAN+rVV10": {"highest_filled": -10.15, "lowest_empty": -4.32}, "HSE06-D3(BJ)": {"highest_filled": -11.32, "lowest_empty": -3.89}}, "dipole_e_Å": 0.37, "positions_Å": "F144 2.66 -0.51 17.29; F150 2.11 -2.61 18.68; Hf161 2.89 -0.89 19.29; F162 3.44 1.08 19.09; F163 0.98 -0.21 19.30; F164 4.79 -1.47 18.71; F165 3.14 -1.11 21.14"}, {"state": "the surface with 1 acac on its Hf atom and 1 F fewer", "formula": "Hf₃₃C₅H₇O₂F₁₃₁", "other_starts_relaxed_by_dft_lie_higher_by_eV": [0.07, 0.13, 0.13, 0.14], "bonded_neighbours_Å": {"Hf161": "F162 1.88, F163 2.08, F144 2.12, F145 2.15, O165 2.00, O171 2.02"}, "bonds_that_tie_it_to_the_surface_Å": {"Hf161": [2.08, 2.12, 2.15]}, "ligands'_bonds_to_metal_atoms_Å": ["acac: O165–Hf161 2.00, O171–Hf161 2.02"], "rise_from_its_starting_place_Å": 1.16, "bader_charges_e": {"Hf161": 2.83, "O165": -1.24, "O171": -1.24, "sum over the ligands": -0.49}, "gap_eV": {"r²SCAN+rVV10": 3.61, "HSE06-D3(BJ)": 4.44}, "dipole_e_Å": 1.07}, {"state": "the surface with 2 acac on its Hf atom and 2 F fewer", "formula": "Hf₃₃C₁₀H₁₄O₄F₁₃₀", "other_starts_relaxed_by_dft_lie_higher_by_eV": [0.01, 0.01, 0.08], "bonded_neighbours_Å": {"Hf159": "O178 2.06, O164 2.06, O184 2.08, O170 2.09, F163 2.06, F161 2.12, F160 2.25"}, "bonds_that_tie_it_to_the_surface_Å": {"Hf159": [2.06, 2.12, 2.25]}, "ligands'_bonds_to_metal_atoms_Å": ["acac: O164–Hf159 2.06, O170–Hf159 2.09", "acac: O178–Hf159 2.06, O184–Hf159 2.08"], "rise_from_its_starting_place_Å": 0.78, "bader_charges_e": {"Hf159": 2.83, "O164": -1.23, "O170": -1.24, "O178": -1.23, "O184": -1.24, "sum over the ligands": -1.14}, "gap_eV": {"r²SCAN+rVV10": 3.27, "HSE06-D3(BJ)": 4.18}, "band_edges_from_the_vacuum_eV": {"r²SCAN+rVV10": {"highest_filled": -6.06, "lowest_empty": -2.8}, "HSE06-D3(BJ)": {"highest_filled": -6.54, "lowest_empty": -2.37}}, "dipole_e_Å": 1.66, "positions_Å": "Hf159 2.93 -0.64 20.07; F160 3.51 1.26 19.02; F161 1.46 -0.36 18.57; F163 4.08 -1.15 18.44; O164 4.53 0.06 21.17; C165 4.80 1.20 21.69; C166 6.24 1.43 22.01; C167 3.83 2.16 21.96; C168 2.47 1.96 21.71; C169 1.45 2.96 22.13; O170 2.02 0.90 21.15; H171 6.63 0.56 22.55; H172 6.40 2.33 22.59; H173 6.79 1.50 21.07; H174 4.14 3.09 22.43; H175 0.83 3.21 21.27; H176 1.90 3.86 22.54; H177 0.80 2.50 22.88; O178 3.68 -2.41 20.81; C179 3.22 -3.45 21.41; C180 4.20 -4.55 21.61; C181 1.89 -3.58 21.81; C182 0.94 -2.61 21.49; C183 -0.48 -2.75 21.92; O184 1.23 -1.54 20.85; H185 4.42 -5.01 20.64; H186 3.82 -5.32 22.28; H187 5.14 -4.15 21.98; H188 1.58 -4.48 22.31; H189 -0.75 -3.78 22.14; H190 -1.14 -2.35 21.14; H191 -0.64 -2.14 22.81"}, {"state": "Hacac", "formula": "C₅H₈O₂", "bonded_neighbours_Å": {"H1": "O8 1.03"}, "bader_charges_e": {"H1": 0.65, "O8": -1.2}}, {"state": "HF", "formula": "HF", "bonded_neighbours_Å": {"H1": "F2 0.92"}, "bader_charges_e": {"H1": 0.72, "F2": -0.72}}, {"state": "the surface without its Hf atom and 4 F", "formula": "Hf₃₂F₁₂₈", "other_starts_relaxed_by_dft_lie_higher_by_eV": [0.29], "bonded_neighbours_Å": {"F144": "Hf24 1.88", "F149": "Hf32 1.87", "F160": "Hf29 1.87", "Hf24": "F144 1.88, F145 1.91, F123 2.11, F118 2.12, F132 2.16, F117 2.19, F133 2.23", "Hf25": "F143 1.87, F133 2.01, F119 2.02, F110 2.02, F124 2.04, F116 2.11", "Hf32": "F149 1.87, F111 2.06, F138 2.06, F135 2.07, F115 2.09, F140 2.13, F137 2.18", "Hf27": "8 F at 2.06 to 2.13"}, "gap_eV": {"r²SCAN+rVV10": 6.04, "HSE06-D3(BJ)": 7.61}, "dipole_e_Å": 0.0, "positions_Å": "Hf24 2.93 2.69 17.87; Hf25 -0.49 0.46 17.83; Hf27 2.47 -0.37 15.09; Hf32 2.19 -4.04 16.97; F144 3.65 1.93 19.43; F149 2.15 -3.84 18.83; F160 5.85 -2.02 18.85"}, {"state": "HfF₂(acac)₂", "formula": "HfC₁₀H₁₄O₄F₂", "bonded_neighbours_Å": {"Hf1": "F2 1.92, F3 1.92, O4 2.08, O24 2.08, O10 2.16, O18 2.16"}, "bader_charges_e": {"Hf1": 2.81, "F2": -0.72, "F3": -0.72, "O4": -1.26, "O10": -1.26, "O18": -1.26, "O24": -1.26}, "homo_lumo_gap_eV": {"r²SCAN+rVV10": 3.67, "HSE06-D3(BJ)": 4.49}, "positions_Å": "Hf1 9.68 7.57 11.35; F2 10.94 6.13 11.23; F3 8.15 6.63 12.02; O4 10.15 8.31 13.24; C5 10.85 9.28 13.69; C6 10.76 9.50 15.17; C7 11.67 10.09 12.90; C8 11.84 9.88 11.52; C9 12.80 10.74 10.75; O10 11.24 8.98 10.86; H11 11.38 10.32 15.51; H12 11.04 8.58 15.68; H13 9.72 9.70 15.43; H14 12.23 10.87 13.38; H15 13.56 10.11 10.31; H16 13.27 11.50 11.37; H17 12.26 11.22 9.93; O18 8.48 9.35 11.08; C19 8.05 9.97 10.06; C20 7.34 11.26 10.33; C21 8.20 9.51 8.75; C22 8.78 8.28 8.43; C23 8.85 7.81 7.02; O24 9.29 7.49 9.30; H25 7.02 11.76 9.42; H26 8.00 11.92 10.89; H27 6.48 11.06 10.96; H28 7.80 10.10 7.94; H29 8.40 8.51 6.32; H30 8.34 6.84 6.94; H31 9.89 7.64 6.75"}, {"state": "HfF₄", "formula": "HfF₄", "bonded_neighbours_Å": {"Hf1": "F5 1.89, F2 1.89, F4 1.89, F3 1.89"}, "bader_charges_e": {"Hf1": 2.78, "F5": -0.69}}, {"state": "Sn(acac)₂", "formula": "SnC₁₀H₁₄O₄", "bonded_neighbours_Å": {"Sn1": "O8 2.15, O22 2.15, O2 2.26, O16 2.26"}, "bader_charges_e": {"Sn1": 1.45, "O22": -1.25}}, {"state": "SnF(acac)", "formula": "SnC₅H₇O₂F", "bonded_neighbours_Å": {"Sn1": "F2 1.96, O9 2.13, O3 2.13"}, "bader_charges_e": {"Sn1": 1.44, "F2": -0.76, "O9": -1.25}}]}, "run_times": ["r²SCAN+rVV10 relaxation in our DFT code, with the learned potential PET-MAD choosing the steps, 15 runs (160 to 191 atoms): 95 to 749 s each on 16 vCPUs (AMD EPYC, AMD EPYC 9755, Intel Xeon).", "r²SCAN+rVV10 single point in our DFT code, with a search for lower electronic states, 15 runs (160 to 191 atoms): 241 to 641 s each on 16 vCPUs (AMD EPYC, AMD EPYC 9755, Intel Xeon).", "search for low forms with the learned potential PET-MAD and D3(BJ), 7 runs (160 to 191 atoms): 2,446 to 6,286 s each on 16 vCPUs (AMD EPYC, Intel Xeon).", "search for low forms with the learned potential PET-MAD and D3(BJ) (165 atoms): 3,298 s on 32 vCPUs (AMD EPYC).", "rev-vdW-DF2 single point in our DFT code, with a search for lower electronic states, 5 runs (160 to 191 atoms): 108 to 268 s each on 16 vCPUs (AMD EPYC, AMD EPYC 9755, Intel Xeon).", "RPBE single point in our DFT code, with a search for lower electronic states, 5 runs (160 to 191 atoms): 76 to 261 s each on 16 vCPUs (AMD EPYC, AMD EPYC 9755).", "HSE06-D3(BJ) single point in our DFT code, with a search for lower electronic states, 2 runs (165 to 178 atoms): 26 to 32 s each on one H100.", "ωB97M-V single point in our DFT code, with a search for lower electronic states, 2 runs (165 to 178 atoms): 86 to 102 s each on one H100.", "HSE06-D3(BJ) single point in our DFT code, with a search for lower electronic states, 3 runs (160 to 191 atoms): 26 to 28 s each on one H200.", "ωB97M-V single point in our DFT code, with a search for lower electronic states, 3 runs (160 to 191 atoms): 71 to 86 s each on one H200.", "search for a molecule's low forms with the learned potential OrbMol-v2, 6 runs (2 to 31 atoms): 16 to 932 s each on 8 vCPUs (AMD EPYC, Intel Xeon).", "r²SCAN+rVV10 relaxation of a molecule in our DFT code, with the learned potential OrbMol-v2 choosing the steps, 6 runs (2 to 31 atoms): 12 to 823 s each on 16 vCPUs (AMD EPYC).", "r²SCAN+rVV10 single point of a molecule in our DFT code, with a search for lower electronic states, 4 runs (2 to 16 atoms): 32 to 57 s each on 8 vCPUs (AMD EPYC).", "rev-vdW-DF2 single point of a molecule in our DFT code, with a search for lower electronic states, 4 runs (2 to 16 atoms): 18 to 34 s each on 8 vCPUs (AMD EPYC).", "RPBE single point of a molecule in our DFT code, with a search for lower electronic states, 4 runs (2 to 16 atoms): 9 to 20 s each on 8 vCPUs (AMD EPYC).", "HSE06-D3(BJ) single point of a molecule in our DFT code, with a search for lower electronic states, 5 runs (5 to 31 atoms): 11 to 19 s each on one H200.", "ωB97M-V single point of a molecule in our DFT code, with a search for lower electronic states, 4 runs (15 to 31 atoms): 21 to 32 s each on one H200.", "HSE06-D3(BJ) single point of a molecule in our DFT code, with a search for lower electronic states (2 atoms): 19 s on 8 vCPUs (AMD EPYC).", "ωB97M-V single point of a molecule in our DFT code, with a search for lower electronic states (2 atoms): 66 s on 8 vCPUs (AMD EPYC).", "r²SCAN+rVV10 single point of a molecule in our DFT code, with a search for lower electronic states, 2 runs (29 to 31 atoms): 47 to 74 s each on 16 vCPUs (AMD EPYC).", "rev-vdW-DF2 single point of a molecule in our DFT code, with a search for lower electronic states, 2 runs (29 to 31 atoms): 32 to 45 s each on 16 vCPUs (AMD EPYC).", "RPBE single point of a molecule in our DFT code, with a search for lower electronic states, 2 runs (29 to 31 atoms): 17 to 28 s each on 16 vCPUs (AMD EPYC).", "ωB97M-V single point of a molecule in our DFT code, with a search for lower electronic states (5 atoms): 17 s on one H100.", "r²SCAN+rVV10 single point of the bulk crystal in our DFT code, with a search for lower electronic states (30 atoms): 32 s on 16 vCPUs (AMD EPYC).", "rev-vdW-DF2 single point of the bulk crystal in our DFT code, with a search for lower electronic states (30 atoms): 13 s on 16 vCPUs (AMD EPYC).", "RPBE single point of the bulk crystal in our DFT code, with a search for lower electronic states (30 atoms): 12 s on 16 vCPUs (AMD EPYC).", "HSE06-D3(BJ) single point of the bulk crystal in our DFT code, with a search for lower electronic states (30 atoms): 26 s on one H200.", "ωB97M-V single point of the bulk crystal in our DFT code, with a search for lower electronic states (30 atoms): 43 s on one H200."]}